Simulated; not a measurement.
{"formula": "Na2Cu2HfSe4", "space_group": "C2/m", "property": "relaxed structure and formation energy", "method": {"name": "r²SCAN", "program": "dft", "known_error": "On compounds other than oxides and halides in our tests, it missed measured formation enthalpies by 0.06 eV per atom and volumes by 1.6% on average. Its competing phases and elements may have used any of our builds. Put on one zero, their energies agreed within 0.13 meV per atom in nine of ten, but about one magnetic run in fifty ended in another state."}, "notes": ["A learned potential took the relaxation's first steps, and DFT finished it. No distortion of lower symmetry was looked for, except any that an order of spins or orbitals brings, so the crystal may be unstable against one.", "The values with spin–orbit coupling rest on a further run, with no atom moved. All the others leave it out.", "The hull is built from a list of measured and predicted phases of these elements, in the same method. Most of those were relaxed by a learned potential and then loosely by DFT, which in a few left the potential's cell as it was.", "In our tests the cohesive energies of 22 transition metals missed by 0.4 eV per atom on average, and a compound carries its elements' errors in proportion.", "A label such as Se1 counts that element's sites, in the structure's order.", "The formation energy is relative to bcc Na, fcc Cu, hcp Hf and trigonal Se.", "Our list of phases has no other structure of this formula, so none was compared.", "r²SCAN puts Cu's and Ag's filled d levels too high, so such a compound's gap is typically 0.6 to 1.1 eV too narrow, and can close."], "caution": "Some of these results are doubtful; see the notes after them.", "values": {"formation_energy_eV_per_atom": -1.066, "energy_above_hull_meV_per_atom": 16, "cohesive_energy_eV_per_atom": 4.0, "band_gap_eV": 0.08, "gap_is_direct": true, "least_direct_gap_eV": 0.08, "density_g_per_cm3": 5.92, "volume_Å3_per_atom": 20.81, "magnetic_order": "none", "formation_energy_with_spin_orbit_eV_per_atom": -1.064, "band_gap_with_spin_orbit_eV": 0.08, "least_direct_gap_with_spin_orbit_eV": 0.08, "dimensions_of_bonding": 3, "is_polar": false, "nearest_neighbours_Å": {"Cu–Se": 2.42, "Hf–Se": 2.7, "Na–Se": 2.96}, "neighbours": {"Na": "7 Se at 2.96 to 3.28 Å and 1 Cu at 3.28 Å", "Cu": "4 Se (1 at 2.42, 2 at 2.45 and 1 at 2.53 Å), 2 Cu at 2.64 Å, 1 Na at 3.28 Å and 2 Hf at 3.29 Å [CuSe₄ tetrahedron, angles 104 to 116°]", "Hf": "6 Se at 2.70 Å and 4 Cu at 3.29 Å [HfSe₆ octahedron, angles 87 to 93°]", "Se1": "3 Cu (2 at 2.45 and 1 at 2.53 Å), 1 Hf at 2.70 Å and 3 Na (2 at 2.96 and 1 at 3.13 Å)", "Se2": "1 Cu at 2.42 Å, 2 Hf at 2.70 Å and 4 Na (2 at 3.16 and 2 at 3.28 Å)"}, "shortest_distances_of_other_pairs_Å": {"Na–Na": 3.67, "Hf–Hf": 3.86, "Na–Hf": 3.87}, "lowest_mixture_of_other_formulas": [{"formula": "NaCuHfSe3", "space_group": "Pnma", "share_of_atoms": 0.5, "formation_energy_eV_per_atom": -1.23, "structure_is_from": "the Materials Project"}, {"formula": "Na3Cu4Se4", "space_group": "Pbam", "share_of_atoms": 0.306, "formation_energy_eV_per_atom": -0.692, "structure_is_by_analogy": true}, {"formula": "Na2HfSe3", "space_group": "C2/m", "share_of_atoms": 0.167, "formation_energy_eV_per_atom": -1.535, "structure_is_by_analogy": true}, {"formula": "Cu", "share_of_atoms": 0.028}], "energy_above_that_mixture_meV_per_atom": 16}, "structure": {"cell": {"a": 14.226, "b": 3.863, "c": 7.375, "beta": 112.46}, "sites": [["Na", "4i", 0.1381, 0, 0.5659], ["Cu", "4i", 0.3152, 0, 0.0102], ["Hf", "2a", 0, 0, 0], ["Se", "4i", 0.203, 0, 0.2061], ["Se", "4i", 0.4886, 0, 0.2469]], "relaxed_in": "r²SCAN", "before_relaxation": {"source": "a calculated one, made by putting other elements into a structure from the Materials Project or the Crystallography Open Database and relaxing it with the learned potential PET-OMat", "space_group": "C2/m", "cell": {"a": 14.277, "b": 3.884, "c": 7.382, "beta": 112.24}, "sites": [["Na", "4i", 0.1371, 0, 0.5716], ["Cu", "4i", 0.3173, 0, 0.0106], ["Hf", "2a", 0, 0, 0], ["Se", "4i", 0.2024, 0, 0.207], ["Se", "4i", 0.4899, 0, 0.2488]]}}, "notes_on_the_results": {"notes": ["With a gap as narrow as this crystal's, r²SCAN can put the wrong valley lowest, as it does in Ge.", "Through its 7 Se, Na shares faces with 3 Na and 1 Hf, edges with 4 Na, 3 Cu and 1 Hf, and corners with 7 Cu and 6 Hf. Through its 4 Se, Cu shares edges with 3 Na, 2 Cu and 2 Hf, and corners with 7 Na, 2 Cu (Cu–Se–Cu 104°) and 1 Hf. Through its 6 Se, Hf shares faces with 2 Na, edges with 2 Na, 4 Cu and 2 Hf, and corners with 12 Na and 2 Cu.", "No lower state came from starting with parallel spins.", "The band gap is direct, at Γ.", "Spin–orbit coupling changes the gap by at most a third, and on average narrows the direct gaps by under a third of the least one, so the bands are taken not to be inverted by it."]}, "run_times": {"relaxation_and_ground_state": ["The learned potential PET-MAD, first guess at the structure, which DFT may not use (9 atoms): 10 s on 4 vCPUs (Intel Xeon).", "r²SCAN single point, 3 runs (9 atoms): from 16 s (60 k-points, spin-polarised) to 21 s (144 k-points) on 4 vCPUs (Intel Xeon), summing to 56 s.", "r²SCAN single point, 3 runs (9 atoms): from 10 s (200 k-points, spin-polarised, light settings) to 16 s (525 k-points) on 16 vCPUs (Intel Xeon), summing to 41 s.", "r²SCAN relaxation (9 atoms, 200 k-points, 6 steps): 13 s on 16 vCPUs (Intel Xeon).", "r²SCAN single point with band energies (9 atoms, 288 k-points, bands at 325 k-points): 17 s on 16 vCPUs (Intel Xeon).", "r²SCAN single point with band energies (9 atoms, 288 k-points, bands at 5 k-points): 25 s on 4 vCPUs (Intel Xeon).", "r²SCAN+SOC single point with band energies, 2 runs (9 atoms, 144 k-points): 19 s (bands at 8 k-points) and 25 s (with a search for the band edges over many further k-points) on 16 vCPUs (Intel Xeon).", "Together these used 37 vCPU-minutes."]}}